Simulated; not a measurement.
{"formula": "ScZn3", "space_group": "Pnma", "property": "relaxed structure and formation energy", "method": {"name": "r²SCAN", "program": "dft", "known_error": "On alloys and other crystals with few anions or none in our tests, it missed measured formation enthalpies by 0.05 eV per atom and volumes by 1.5% on average. Its competing phases and elements may have used any of our builds. Put on one zero, their energies agreed within 0.13 meV per atom in nine of ten, but about one magnetic run in fifty ended in another state."}, "notes": ["The hull is built from a list of measured and predicted phases of these elements, in the same method. Most of those were relaxed by a learned potential and then loosely by DFT, which in a few left the potential's cell as it was.", "In our tests the cohesive energies of 22 transition metals missed by 0.4 eV per atom on average, and a compound carries its elements' errors in proportion.", "The states at the Fermi level are averaged over about 0.1 eV.", "A label such as Zn1 counts that element's sites, in the structure's order.", "The formation energy is relative to hcp Sc (ferromagnetic in r²SCAN, unlike the real metal; the moments lower that metal by about 40 meV per Sc atom) and hcp Zn."], "caution": "Some of these results are doubtful; see the notes after them.", "structure": {"cell": {"a": 6.467, "b": 4.158, "c": 9.636}, "sites": [["Sc", "4c", 0.2184, 0.25, 0.1673], ["Zn", "4c", 0.0778, 0.25, 0.8475], ["Zn", "4c", 0.2906, 0.25, 0.4594], ["Zn", "4c", 0.4617, 0.25, 0.9024]], "relaxed_in": "r²SCAN", "before_relaxation": {"source": "a calculated one from the Alexandria database", "space_group": "Pnma", "cell": {"a": 6.526, "b": 4.192, "c": 9.778}, "sites": [["Sc", "4c", 0.2213, 0.25, 0.1673], ["Zn", "4c", 0.0751, 0.25, 0.8464], ["Zn", "4c", 0.292, 0.25, 0.4599], ["Zn", "4c", 0.4611, 0.25, 0.9022]]}}, "values": {"formation_energy_eV_per_atom": -0.36, "energy_above_hull_meV_per_atom": 0, "cohesive_energy_eV_per_atom": 2.47, "band_gap_eV": 0.0, "states_at_fermi_level_per_eV_per_atom": 0.43, "unenhanced_sommerfeld_coefficient_mJ_per_K2_per_mol_of_atoms": 1.01, "density_g_per_cm3": 6.18, "volume_Å3_per_atom": 16.2, "magnetic_order": "none", "dimensions_of_bonding": 3, "is_polar": false, "nearest_neighbours_Å": {"Zn–Zn": 2.49, "Sc–Zn": 2.83}, "neighbours": {"Sc": "14 Zn at 2.83 to 3.29 Å and 2 Sc at 3.60 Å", "Zn1": "5 Zn at 2.49 to 2.63 Å and 5 Sc (2 at 2.83, 2 at 3.01 and 1 at 3.21 Å)", "Zn2": "6 Zn at 2.49 to 2.70 Å and 4 Sc (1 at 2.85, 2 at 2.89 and 1 at 3.02 Å)", "Zn3": "7 Zn at 2.51 to 2.85 Å and 5 Sc (1 at 3.00, 2 at 3.01 and 2 at 3.29 Å) [distorted cuboctahedron]"}, "lowest_mixture_of_other_formulas": [{"formula": "Sc2Zn7", "space_group": "Cmcm", "share_of_atoms": 0.75, "formation_energy_eV_per_atom": -0.327, "structure_is_by_analogy": true}, {"formula": "ScZn2", "space_group": "P6/mmm", "share_of_atoms": 0.25, "formation_energy_eV_per_atom": -0.407, "structure_is_by_analogy": true}], "energy_above_that_mixture_meV_per_atom": -12}, "notes_on_the_results": {"notes": ["DFT reaches this structure both by itself and after a learned potential has taken the relaxation's first steps. No distortion of lower symmetry was looked for, except any that an order of spins or orbitals brings, so the crystal may be unstable against one.", "Learned potentials relaxed some other structures of this formula and put them higher, and DFT didn't calculate them, so one may still be lower.", "No lower state came from starting with parallel or opposed spins."]}, "run_times": {"relaxation_and_ground_state": ["The learned potential PET-MAD, first guess at the structure, which DFT may not use (16 atoms): 16 s on 4 vCPUs (AMD EPYC).", "r²SCAN single point, 4 runs (16 atoms): from 9 s (144 k-points, light settings) to 17 s (126 k-points, light settings) on 4 vCPUs (AMD EPYC), summing to 46 s.", "r²SCAN single point, 9 runs: from 8 s (16 atoms, 126 k-points, spin-polarised, light settings) to 22 s (32 atoms, 72 k-points, spin-polarised, light settings) on 16 vCPUs (AMD EPYC), summing to 1.9 min.", "r²SCAN relaxation, 3 runs (16 atoms): from 9 s (60 k-points, 4 steps) to 19 s (168 k-points, 8 steps) on 16 vCPUs (AMD EPYC), summing to 44 s.", "r²SCAN single point with band energies (16 atoms, 168 k-points, bands at 174 k-points): 18 s on 16 vCPUs (AMD EPYC).", "Together these used 51 vCPU-minutes."]}}